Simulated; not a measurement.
{"formula": "Rb2NiO2", "space_group": "I4/mmm", "property": "effective masses", "method": {"name": "r²SCAN+U without spin–orbit coupling or phonons, as the bare bands' conductivity masses, averaged over each edge's carriers at 300 K", "program": "The DFT code and BoltzTraP2 26.3.1"}, "notes": ["A carrier's mass is the harmonic mean over directions.", "The distance to the next band is the least at one k-point, among the states within 0.1 eV of the edge.", "The masses are averaged over magnetic domains.", "The moments are held in their order, which a real crystal may have lost at 300 K. Another order, even of nearly the same energy, can halve or double a heavy mass.", "Values are capped at 50 mₑ. A heavier mass is only rough, and the interpolation's noise can make it far too light.", "These masses can depend strongly on the U, and with the same U two codes differed by a quarter in one of our tests. Real carriers in such a crystal may hop as small polarons, which are left out.", "The remaining notes are on the crystal's structure and ground state.", "In our tests on oxides, the gap in r²SCAN with a U missed measured ones by 0.5 eV on average, and was about as often too wide as too narrow.", "r²SCAN+U can choose the wrong magnetic order, or give one to a crystal that really has none."], "caution": "Some of these results are doubtful; see the notes after them.", "values": {"electron_mass_mₑ": 13, "electron_masses_by_direction_mₑ": {"in the ab plane": 8.8, "along c": "over 50"}, "electron_density_of_states_mass_mₑ": 24, "effective_density_of_conduction_states_at_300_K_per_cm3": 2.9e+21, "distance_to_the_next_conduction_band_of_its_spin_eV": 0.0, "hole_mass_mₑ": 4.5, "hole_masses_by_direction_mₑ": {"in the ab plane": 3.1, "along c": "over 50"}, "hole_density_of_states_mass_mₑ": 12, "effective_density_of_valence_states_at_300_K_per_cm3": 1.1e+21, "distance_to_the_next_valence_band_of_its_spin_eV": 0.0}, "structure": {"cell": {"a": 4.142, "c": 13.169}, "sites": [["Rb", "4e", 0, 0, 0.3458], ["Ni", "2a", 0, 0, 0], ["O", "4e", 0, 0, 0.1287]], "relaxed_in": "r²SCAN+U (U = 2.4 eV on Ni)", "starting_structure": "a measured one from the Crystallography Open Database"}, "ground_state": {"method": "r²SCAN+U", "program": "dft", "energy_above_hull_meV_per_atom": 0, "magnetic_order": "antiferromagnetic"}, "notes_on_the_results": {"notes": ["Electrons: 8.81 mₑ in the ab plane and 80 along c, with a harmonic mean of 12.5. Their density-of-states mass, with all bands and valleys, is 23.7 mₑ. At the edge's own wavevector, the next band of its spin lies 0.18 eV higher. Among the states within 0.1 eV of the edge, that vertical distance falls to zero.", "Holes: 3.08 mₑ in the ab plane and 64 along c, with a harmonic mean of 4.52. Their density-of-states mass, with all bands and valleys, is 12.3 mₑ. At the edge's own wavevector, the next band of its spin lies 0.01 eV lower. Among the states within 0.1 eV of the edge, that vertical distance falls to zero.", "The magnetic cell is twice as large as the crystal's primitive cell. That folds the bands, so the next band can be the same one, brought from another wavevector.", "The remaining notes are on the crystal's structure and ground state.", "Learned potentials relaxed some other structures of this formula and put them higher, and DFT didn't calculate them, so one may still be lower.", "The lowest calculated mixture of competing phases rests on the fitted energy of Ni, with which that metal's compounds are usually off by 0.1 eV for each of its atoms, and seldom by over 0.3. Alloys and other metal-rich compounds of Ni are left out in r²SCAN+U, and one of them might lower the mixture."], "on_the_method": {"known_error": "We have no test on magnets or on bands as narrow as its electrons' and holes', whose masses depend strongly on the functional and the U, and whose real carriers often hop as small polarons."}}, "run_times": {"this_property": ["r²SCAN+U single point with band energies, 5 runs (10 atoms, 200 k-points, spin-polarised): from 14 s (bands at 58 k-points) to 22 s (bands at 320 k-points) on 16 vCPUs (AMD EPYC), summing to 93 s.", "r²SCAN+U single point with band energies (10 atoms, 200 k-points, bands at 2 k-points, spin-polarised): 17 s on 4 vCPUs (AMD EPYC).", "BoltzTraP2, band interpolation and Boltzmann transport (10 atoms, 10 bands, 565 irreducible k-points): 7 s on 4 vCPUs (AMD EPYC).", "Together these used 26 vCPU-minutes."]}}